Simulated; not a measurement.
{"formula": "TiF4", "space_group": "P-1", "property": "spin–orbit splittings at the band edges", "method": {"name": "r²SCAN with spin–orbit coupling", "program": "dft", "known_error": "In our tests on 11 semiconductors with no atom heavier than tellurium, r²SCAN's split-off energies were typically 5% under the measured ones (in Carrier and Wei, arXiv:cond-mat/0403409), while its gaps are usually too narrow, and its spin splittings have had only one test against measurement (Sakano et al., arXiv:1205.3005)."}, "notes": ["The bands, and so the gap, were made self-consistent with spin–orbit coupling, with no atom moved.", "The crystal has an inversion, which with time reversal keeps every level twofold, so no band's spins are split.", "Coordinates of k are in the reciprocal axes of the conventional cell.", "The remaining notes are on the crystal's structure and ground state.", "The gap of a halide in r²SCAN+rVV10 is typically 25 to 35% too narrow, by our tests."], "caution": "The crystal's structure or ground state is in some doubt; see the notes after the results.", "values": {"r²SCAN_gap_without_the_coupling_eV": 5.7, "r²SCAN_gap_with_the_coupling_eV": 5.7, "valence_top_at": "near k = (0.31, −0.58, 0)", "conduction_bottom_at": "near k = (0.25, 0.25, −0.33)", "valence_spin_splitting_meV": 0, "valence_spin_splitting_coefficient_α_eV_Å": 0, "conduction_spin_splitting_meV": 0, "conduction_spin_splitting_coefficient_α_eV_Å": 0}, "structure": {"cell": {"a": 4.853, "b": 5.368, "c": 5.739, "alpha": 105.66, "beta": 90.09, "gamma": 115.89}, "sites": [["Ti", "2i", 0.2471, 0.493, 0.3168], ["F", "2i", 0.171, 0.7188, 0.6539], ["F", "2i", 0.218, 0.7438, 0.192], ["F", "2i", 0.2835, 0.2518, 0.0626], ["F", "2i", 0.3303, 0.2854, 0.5469]], "relaxed_in": "r²SCAN+rVV10", "starting_structure": "a calculated one from the Alexandria database"}, "ground_state": {"method": "r²SCAN+rVV10", "program": "dft", "energy_above_hull_meV_per_atom": 31, "magnetic_order": "none"}, "notes_on_the_results": {"notes": ["Without the coupling, neither edge is a threefold level that lies clear of the other bands, so no split-off energy is given.", "The remaining notes are on the crystal's structure and ground state.", "The crystal lies 31 meV per atom above another structure of this formula, one from our own calculations in space group P-42_1m.", "Another structure of this formula, one from the Materials Project in space group Pnma, lies 22 meV per atom below the crystal."]}, "run_times": {"this_property": ["r²SCAN single point (10 atoms, 80 k-points): 11 s on 4 vCPUs (AMD EPYC).", "r²SCAN single point (10 atoms, 336 k-points): 8 s on 16 vCPUs (AMD EPYC).", "r²SCAN single point with band energies (10 atoms, 80 k-points, bands at 260 k-points): 7 s on 16 vCPUs (AMD EPYC).", "r²SCAN single point with band energies (10 atoms, 80 k-points, bands at 38 k-points): 9 s on 4 vCPUs (AMD EPYC).", "r²SCAN+SOC single point with band energies (10 atoms, 80 k-points, with a search for the band edges over many further k-points): 10 s on 16 vCPUs (AMD EPYC).", "Together these used 8.0 vCPU-minutes."]}}